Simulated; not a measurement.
{"formula": "MgAuGa", "space_group": "Pnma", "property": "Bader charges", "method": {"name": "r²SCAN, with Bader's analysis of the density", "program": "our DFT code", "known_error": "In our tests on over 100 crystals, our DFT code's and VASP's mean charges of an element differed by 0.01 e in the median, and by about 0.3 e at most, in perchlorates, where our DFT code's match a calculation with all the electrons."}, "notes": ["A Bader charge is not an oxidation state: in a salt it's usually smaller, and in an alloy it also counts how the atoms share the space.", "Our own script averages the atoms' charges, and gives any maximum of the density on a bond between two like atoms of a non-metal or metalloid to those atoms.", "Electrons between the atoms, as in an electride, count as an atom's unless the density has a maximum there.", "The values leave out spin–orbit coupling."], "structure": {"cell": {"a": 6.514, "b": 4.099, "c": 8.102}, "sites": [["Mg", "4c", 0.0388, 0.25, 0.1669], ["Au", "4c", 0.2662, 0.25, 0.854], ["Ga", "4c", 0.158, 0.25, 0.5475]], "relaxed_in": "r²SCAN", "starting_structure": "a calculated one from the Open Quantum Materials Database"}, "values": {"mean_charges_e": {"Mg": 1.61, "Au": -1.8, "Ga": 0.19}, "mean_basin_volumes_Å3": {"Mg": 6.4, "Au": 30.4, "Ga": 17.3}}, "ground_state": {"method": "r²SCAN", "program": "our DFT code", "energy_above_hull_meV_per_atom": 0, "magnetic_order": "none"}, "run_times": {"this_property": ["Our DFT code, r²SCAN single point with Bader charges (12 atoms, 420 k-points): 11 s on 16 vCPUs (AMD EPYC)."]}}